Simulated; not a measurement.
{"formula": "HfTi3", "space_group": "P6_3/mmc", "property": "relaxed structure and formation energy", "method": {"name": "r²SCAN", "program": "dft", "known_error": "On alloys and other crystals with few anions or none in our tests, it missed measured formation enthalpies by 0.05 eV per atom and volumes by 1.5% on average. Its competing phases and elements may have used any of our builds. Put on one zero, their energies agreed within 0.13 meV per atom in nine of ten, but about one magnetic run in fifty ended in another state."}, "notes": ["A learned potential took the relaxation's first steps, and DFT finished it. No distortion of lower symmetry was looked for, except any that an order of spins or orbitals brings, so the crystal may be unstable against one.", "The values with spin–orbit coupling rest on a further run, with no atom moved. All the others leave it out.", "The hull is built from a list of measured and predicted phases of these elements, in the same method. Most of those were relaxed by a learned potential and then loosely by DFT, which in a few left the potential's cell as it was.", "In our tests the cohesive energies of 22 transition metals missed by 0.4 eV per atom on average, and a compound carries its elements' errors in proportion.", "The states at the Fermi level are averaged over about 0.1 eV.", "The formation energy is relative to hcp Hf and ω-Ti (lower in r²SCAN than its usual form).", "Our list of phases has no other structure of this formula, so none was compared.", "The relaxed crystal is itself among the listed phases, one from the Materials Project."], "structure": {"cell": {"a": 6.027, "c": 4.727}, "sites": [["Hf", "2c", "1/3", "2/3", 0.25], ["Ti", "6h", 0.8386, 0.6772, 0.25]], "relaxed_in": "r²SCAN", "before_relaxation": {"source": "a calculated one from the Materials Project", "space_group": "P6_3/mmc", "cell": {"a": 6.024, "c": 4.725}, "sites": [["Hf", "2c", "1/3", "2/3", 0.25], ["Ti", "6h", 0.8386, 0.6772, 0.25]]}}, "values": {"formation_energy_eV_per_atom": 0.031, "energy_above_hull_meV_per_atom": 44, "cohesive_energy_eV_per_atom": 5.07, "band_gap_eV": 0.0, "states_at_fermi_level_per_eV_per_atom": 0.88, "unenhanced_sommerfeld_coefficient_mJ_per_K2_per_mol_of_atoms": 2.07, "density_g_per_cm3": 7.19, "volume_Å3_per_atom": 18.59, "magnetic_order": "none", "formation_energy_with_spin_orbit_eV_per_atom": 0.027, "band_gap_with_spin_orbit_eV": 0.0, "states_at_fermi_level_with_spin_orbit_per_eV_per_atom": 0.88, "dimensions_of_bonding": 3, "is_polar": false, "nearest_neighbours_Å": {"Ti–Ti": 2.9, "Hf–Ti": 2.97}, "neighbours": {"Hf": "12 Ti (6 at 2.97 and 6 at 3.01 Å) [anticuboctahedron]", "Ti": "8 Ti (4 at 2.90, 2 at 2.92 and 2 at 3.11 Å) and 4 Hf (2 at 2.97 and 2 at 3.01 Å) [anticuboctahedron]"}, "lowest_mixture_of_other_formulas": [{"formula": "HfTi2", "space_group": "P6/mmm", "share_of_atoms": 0.75, "formation_energy_eV_per_atom": -0.017, "structure_is_from": "OQMD"}, {"formula": "Ti", "share_of_atoms": 0.25}], "energy_above_that_mixture_meV_per_atom": 44}, "notes_on_the_results": {"notes": ["No lower state came from starting with parallel or opposed spins."]}, "run_times": {"relaxation_and_ground_state": ["The learned potential PET-MAD, first guess at the structure, which DFT may not use (8 atoms): 12 s on 4 vCPUs (AMD EPYC).", "r²SCAN single point, 15 runs (8 atoms): from 6 s (80 k-points, spin-polarised) to 55 s (288 k-points, spin-polarised, light settings) on 4 vCPUs, summing to 5.5 min.", "r²SCAN single point, 2 runs (16 atoms, 144 k-points, spin-polarised, light settings): 8 to 20 s each on 16 vCPUs (AMD EPYC).", "r²SCAN relaxation (8 atoms, 288 k-points, 5 steps): 3 s on one H100 GPU.", "r²SCAN single point with band energies (8 atoms, 441 k-points, bands at 148 k-points): 19 s on 4 vCPUs (Intel Xeon Platinum 8488C).", "r²SCAN single point with density of states (8 atoms, 150 k-points, 1,200-point k-mesh for the density of states): 15 s on 4 vCPUs (Intel Xeon Platinum 8488C).", "r²SCAN+SOC single point with density of states (8 atoms, 150 k-points, 1,200-point k-mesh for the density of states): 58 s on 4 vCPUs (Intel Xeon Platinum 8488C).", "Together these used 36 vCPU-minutes and 3 s of an H100."]}}